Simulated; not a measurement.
{"formula": "CaPdF4", "space_group": "I4/mcm", "property": "orbital make-up of the electronic states", "method": {"name": "r²SCAN, with Löwdin's projections of the states", "program": "our DFT code", "known_error": "In our tests on 61 crystals, our DFT code and VASP agreed within 0.05 eV on a centre and 1 point on a share nine times in ten, but another choice of orbitals often changes a share by 10 to 60% of itself, and typically moves a centre by 0.1 eV, or by 0.3 for an early metal's d and 0.7 for a metal's p."}, "notes": ["Our DFT code projects the states on free atoms' orbitals, made orthogonal by Löwdin's method, and our own script averages over energy, so counts and shares are approximate.", "A shell's centre is the mean energy of the middle 80% of its filled states, over all its element's atoms, and its marks are the means around their 10% and 90% points. Its count includes its share of the bonds, so a formally empty shell has one too.", "What a shell has below the lowest energy that is counted, as in the 2s bands of N, O and F, is left out, so its count can be short.", "Energies are from the valence-band top, and states are counted down to −12 eV. A shell may have gaps between its marks, so its centre is a mean and needn't be a level. Weight in a distant band can pull a mark far out, and the centre too.", "The shares of the highest filled and the lowest empty state are means over any states that are degenerate with them. Those within 0.3 eV can differ, since a flatter band nearby can outweigh that state.", "The rest of the states lies in shells that aren't named, such as most elements' outer s, or in no orbital, as between the atoms. Most metals' empty p shells aren't projected on, so their neighbours' counts and shares take in part of that weight.", "The empty d shell of Ca is projected on for the shares, and not for the counts.", "The d shell of Ca is wide enough to take in part of the neighbours' states, so its weight in the filled states can be too high.", "The remaining notes are on the crystal's structure and ground state.", "In our tests on compounds of Rh, Ir, Pd, Pt or Au with oxygen or a halogen, the gap in r²SCAN was typically 30 to 50% narrower than HSE06's, which may itself be too wide."], "caution": "The crystal's structure or ground state is in some doubt; see the notes after the results.", "values": {"filled_shells": {"Pd 4d": {"electrons_per_atom": 8.4, "centre_eV": -1.37, "lower_mark_eV": -5.7, "upper_mark_eV": -0.1}, "F 2p": {"electrons_per_atom": 5.7, "centre_eV": -4.57, "lower_mark_eV": -6.0, "upper_mark_eV": -2.9}}, "shares_within_0.3_eV_of_the_valence_band_top_percent": {"Pd 4d": 78, "F 2p": 15, "the rest": 7}, "shares_within_0.3_eV_of_the_conduction_band_bottom_percent": {"Pd 4d": 65, "F 2p": 28, "Ca 3d": 2, "the rest": 5}, "shares_of_the_highest_filled_state_percent": {"Pd 4d": 75, "F 2p": 19, "the rest": 6}, "shares_of_the_lowest_empty_state_percent": {"Pd 4d": 66, "F 2p": 23, "Ca 3d": 4, "the rest": 6}}, "structure": {"cell": {"a": 5.529, "c": 10.527}, "sites": [["Ca", "4a", 0, 0, 0.25], ["Pd", "4d", 0, 0.5, 0], ["F", "16l", 0.1766, 0.6766, 0.136]], "relaxed_in": "r²SCAN", "starting_structure": "a calculated one from the Materials Project"}, "ground_state": {"method": "r²SCAN", "program": "our DFT code", "energy_above_hull_meV_per_atom": 8, "magnetic_order": "none"}, "notes_on_the_results": {"notes": ["The remaining notes are on the crystal's structure and ground state.", "Learned potentials relaxed some other structures of this formula and put them higher, and DFT didn't calculate them, so one may still be lower."]}, "run_times": {"this_property": ["Our DFT code, r²SCAN single point with density of states, 2 runs (12 atoms, 5×5×5 k-mesh, 12×12×12 k-mesh for the density of states): 6 s each on 16 vCPUs (AMD EPYC).", "Of these, the runs added for the analysis of the shells used 96 vCPU-seconds.", "Of these, the runs added for the analysis of the band edges used 96 vCPU-seconds."]}}